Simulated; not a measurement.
{"formula": "AgCuZnSiTe4", "space_group": "I-4", "property": "Bader charges", "method": {"name": "r²SCAN+rVV10, with Bader's analysis of the density", "program": "our DFT code", "known_error": "In our tests on over 100 crystals, our DFT code's and VASP's mean charges of an element differed by 0.01 e in the median, and by about 0.3 e at most, in perchlorates, where our DFT code's match a calculation with all the electrons."}, "notes": ["A Bader charge is not an oxidation state: in a salt it's usually smaller, and in an alloy it also counts how the atoms share the space.", "Our own script averages the atoms' charges, and gives any maximum of the density on a bond between two like atoms of a non-metal or metalloid to those atoms.", "The values leave out spin–orbit coupling.", "The remaining notes are on the crystal's structure and ground state.", "The ground state's two gaps alone don't show whether spin–orbit coupling has inverted the bands.", "r²SCAN+rVV10 puts Cu's and Ag's filled d levels too high, so such a compound's gap is typically 0.6 to 1.1 eV too narrow, and can close.", "With spin–orbit coupling a gap in r²SCAN+rVV10 is usually too narrow, unless the bands are inverted, so it needn't be nearer the real one than the gap without."], "structure": {"cell": {"a": 6.038, "c": 12.176}, "sites": [["Ag", "2a", 0, 0, 0], ["Cu", "2b", 0, 0, 0.5], ["Zn", "2c", 0, 0.5, 0.25], ["Si", "2d", 0, 0.5, 0.75], ["Te", "8g", 0.228, 0.2461, 0.6266]], "relaxed_in": "r²SCAN+rVV10", "starting_structure": "a calculated one from the Open Quantum Materials Database"}, "values": {"mean_charges_e": {"Ag": 0.1, "Cu": 0.21, "Zn": 0.59, "Si": 0.83, "Te": -0.43}, "mean_basin_volumes_Å3": {"Ag": 24.1, "Cu": 16.8, "Zn": 17.5, "Si": 17.2, "Te": 36.6}}, "ground_state": {"method": "r²SCAN+rVV10", "program": "our DFT code", "energy_above_hull_meV_per_atom": 28, "magnetic_order": "none"}, "run_times": {"this_property": ["Our DFT code, r²SCAN+rVV10 single point with Bader charges (8 atoms, 200 k-points): 43 s on 4 vCPUs (AMD EPYC)."]}}